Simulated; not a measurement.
{"formula": "YNbO4", "space_group": "C2/m", "property": "spin–orbit splittings at the band edges", "method": {"name": "r²SCAN with spin–orbit coupling", "program": "dft", "known_error": "In our tests on 11 semiconductors with no atom heavier than tellurium, r²SCAN's split-off energies were typically 5% under the measured ones (in Carrier and Wei, arXiv:cond-mat/0403409), while its gaps are usually too narrow, and its spin splittings have had only one test against measurement (Sakano et al., arXiv:1205.3005)."}, "notes": ["The bands, and so the gap, were made self-consistent with spin–orbit coupling, with no atom moved.", "The crystal has an inversion, which with time reversal keeps every level twofold, so no band's spins are split.", "Coordinates of k are in the reciprocal axes of the conventional cell.", "The remaining notes are on the crystal's structure and ground state.", "In a wide-gap oxide of Ti, V, Nb, Ta, Mo or W, the gap in r²SCAN is typically 0 to 15% below the measured edge of absorption, by our tests."], "caution": "The crystal's structure or ground state is in some doubt; see the notes after the results.", "values": {"r²SCAN_gap_without_the_coupling_eV": 3.84, "r²SCAN_gap_with_the_coupling_eV": 3.84, "valence_top_at": "zone-boundary point k = (0.5, 0.5, 0)", "conduction_bottom_at": "zone-boundary point k = (0, 0, 0.5)", "valence_spin_splitting_meV": 0, "valence_spin_splitting_coefficient_α_eV_Å": 0, "conduction_spin_splitting_meV": 0, "conduction_spin_splitting_coefficient_α_eV_Å": 0}, "measured": ["Measured on YNbO4 (C2/c): band gap 4.1 eV.", "Measured on YNbO4 (C2/c): optical gap 4.4 eV (luminescence excitation spectrum).", "Measured on YNbO4 (C2/c): optical gap 4.4 eV (at an unstated temperature, from Tauc plots of transmittance, on a single crystal)."], "structure": {"cell": {"a": 13.476, "b": 3.975, "c": 7.14, "beta": 106.32}, "sites": [["Y", "4i", 0.1956, 0, 0.2866], ["Nb", "4i", 0.0974, 0, 0.7049], ["O", "4i", 0.0486, 0, 0.3682], ["O", "4i", 0.1329, 0, 0.9693], ["O", "4i", 0.2398, 0, 0.6391], ["O", "4i", 0.3778, 0, 0.3107]], "relaxed_in": "r²SCAN", "starting_structure": "a calculated one from the Open Quantum Materials Database"}, "ground_state": {"method": "r²SCAN", "program": "dft", "energy_above_hull_meV_per_atom": 116, "magnetic_order": "none"}, "notes_on_the_results": {"notes": ["Without the coupling, neither edge is a threefold level that lies clear of the other bands, so no split-off energy is given.", "The remaining notes are on the crystal's structure and ground state.", "The crystal lies 116 meV per atom above another structure of this formula, a measured one (COD 1530910) in space group C2/c."]}, "run_times": {"this_property": ["r²SCAN+SOC single point with band energies (12 atoms, 60 k-points, with a search for the band edges over many further k-points): 13 s on 16 vCPUs (AMD EPYC)."]}}